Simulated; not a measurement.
{"formula": "K2MnSn3O8", "space_group": "R3m", "property": "magnetic ordering temperature, exchange couplings and magnons", "method": {"name": "r²SCAN+U (U = 1.7 eV on Mn) fit to collinear orders' energies, with a classical Monte Carlo", "program": "The DFT code and UppASD 6.0.2", "known_error": "On oxides and fluorides with a U it was mostly too low, and came within a quarter of the measured ordering temperature for 7 of 9 in our first test but only 1 of 11 in a second, where it gave 0.1 to 2 times the measured one, and it was far too high for a ferromagnetic iodide."}, "notes": ["These values belong to the calculated collinear order, which may well not be the real one, and another order would have others.", "The couplings are from the energies of collinear orders, with the relaxed crystal held. 6 runs were made, in cells of up to 28 atoms. The k-meshes have 18 to 25 points.", "The model leaves out anisotropy, which can hold a collinear order against a small gain.", "The Curie–Weiss temperature is much rougher than an ordering temperature, and can have the wrong sign where couplings compete.", "A coupling's neighbours are the number of such pairs that an atom of its first site has, on average.", "With the same couplings, quantum spins S would have mean-field and Curie–Weiss temperatures (S + 1)/S times as large as these classical ones.", "With a U the couplings and magnons may still be too strong. Classical spins order too low, which can hide that in the temperature.", "The values leave out spin–orbit coupling.", "The remaining notes are on the crystal's structure and ground state.", "In our tests on oxides of divalent Mn or Ni, the gap in r²SCAN with a U was mostly too narrow, by up to 1.8 eV.", "r²SCAN+U can choose the wrong magnetic order, or give one to a crystal that really has none."], "caution": "Some of these results are doubtful; see the notes after them.", "structure": {"cell": {"a": 6.365, "c": 19.548}, "sites": [["K", "3a", 0, 0, 0], ["K", "3a", 0, 0, 0.3537], ["Mn", "3a", 0, 0, 0.5187], ["Sn", "9b", 0.1659, 0.8341, 0.8327], ["O", "3a", 0, 0, 0.2218], ["O", "3a", 0, 0, 0.7772], ["O", "9b", 0.16, 0.84, 0.1144], ["O", "9b", 0.1791, 0.8209, 0.5556]], "relaxed_in": "r²SCAN+U (U = 1.7 eV on Mn)", "starting_structure": "a calculated one from the Alexandria database"}, "values": {"neel_temperature_K": null, "mean_field_temperature_K": null, "curie_weiss_temperature_K": -10.0, "model_keeps_the_order": false, "magnon_bandwidth_meV": null, "mean_spins_with_what_they_induce_μB": {"Mn": 5.0}, "chief_couplings": [{"pair": "Mn–Mn", "distance_Å": 6.37, "neighbours": 6, "spins": "67% opposed", "J_meV": -0.43}]}, "ground_state": {"method": "r²SCAN+U", "program": "dft", "energy_above_hull_meV_per_atom": 29, "magnetic_order": "antiferromagnetic"}, "notes_on_the_results": {"notes": ["They are fitted to E = −Σ J e·e over pairs of unit vectors, so a positive J favours parallel spins. There are 2 couplings, out to 7.5 Å, which take in those of longer bonds. Of the couplings, 1 is too small to tell from none, and taken as none. The fit misses the energies by 0.02 meV per spin, where those energies span 1.7 meV per spin.", "All of one atom's couplings add up to: Mn +0.86 meV. In such a sum each counts as positive where it favours this order. In the model, parallel spins lie 1.7 meV per spin above this order, with the structure held.", "Cooled in UppASD, the model ends in a spiral or canted state, 0.21 meV per spin below this order. That gain is 33.3% of the cooled state's energy. In that state the Mn–Mn pairs at 6.37 Å that are parallel in this order have a mean cosine of −0.50, and the Mn–Mn pairs at 6.37 Å that are opposed in this order have a mean cosine of −0.50.", "In a classical Monte Carlo (UppASD) the cooled state orders at 1.5 K, against 5.0 K in mean field. Since that state isn't the collinear order that was calculated, neither of its temperatures is given as a value. In one direction its order has next to no stiffness, since its layers or chains are hardly coupled or since couplings cancel, and a lone layer or chain of such spins never quite orders. So the Monte Carlo's figure is only an estimate: the temperature at which the order spreads across the finite sample that was simulated, or across one of its layers. Whether and where the real crystal orders would depend on its anisotropy and on quantum fluctuations, which are left out."]}, "run_times": {"this_property": ["r²SCAN+U single point, 2 runs (28 atoms, 24 k-points, spin-polarised): 14 to 16 s each on 16 vCPUs (Intel Xeon).", "r²SCAN+U single point, 4 runs (28 atoms, spin-polarised): from 27 s (25 k-points) to 31 s (18 k-points) on 4 vCPUs, summing to 1.9 min.", "UppASD, classical Heisenberg Monte Carlo temperature scan with the model's ground state (2 spins and 6 couplings per cell, supercells of some thousands of spins): 43 s on 16 vCPUs (Intel Xeon).", "Together these used 27 vCPU-minutes."]}}